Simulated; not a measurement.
{"formula": "LaCoIn5", "space_group": "P4/mmm", "property": "phonon-limited electrical resistivity", "method": {"name": "An attempt at harmonic phonons and their coupling to each spin's electrons by linear response in PBEsol, without spin–orbit coupling", "program": "dft", "known_error": "It leaves out magnons and disorder of the spins, and in our tests it gave 0.24 to 0.79 times the measured resistivities of seven magnets that are ordered at 300 K, and Fe's current a polarisation of 21%, against 77% measured in a film (arXiv:2412.20531)."}, "notes": ["It's in PBEsol since we don't run r²SCAN's linear response on magnets.", "The remaining notes are on the crystal's structure and ground state.", "r²SCAN puts the magnetic metals Cr, Fe and Co too low in energy beside many of their compounds, so one that has been made can seem unstable, most of all where that element is among its competing phases."], "caution": "The crystal's structure or ground state is in some doubt; see the notes after the results.", "structure": {"cell": {"a": 4.644, "c": 7.643}, "sites": [["La", "1a", 0, 0, 0], ["Co", "1b", 0, 0, 0.5], ["In", "1c", 0.5, 0.5, 0], ["In", "4i", 0, 0.5, 0.3124]], "relaxed_in": "r²SCAN", "starting_structure": "a calculated one from the Materials Project"}, "values": {"resistivity_300K_microohm_cm": null}, "ground_state": {"method": "r²SCAN", "program": "dft", "energy_above_hull_meV_per_atom": 16, "magnetic_order": "antiferromagnetic"}, "notes_on_the_results": {"notes": ["No value is given. PBEsol loses its moments, so the response would be of another state than the ground state's. Either state may be the real one.", "The remaining notes are on the crystal's structure and ground state.", "Only some starts reach its moments, and DFT often gives such a metal moments that the real one lacks, so this one's may not be real."]}, "run_times": {"this_property": ["PBEsol single point, 3 runs (14 atoms): from 12 s (32 k-points, spin-polarised) to 40 s (288 k-points, spin-polarised) on 4 vCPUs (Intel Xeon), summing to 74 s.", "PBEsol relaxation (14 atoms, 147 k-points, 5 steps): 10 s on 16 vCPUs (Intel Xeon).", "Together these used 7.6 vCPU-minutes."]}}